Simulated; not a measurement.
{"material": "amorphous SiO₂/largely crystalline HfO₂ with an oxide layer of 50% Dy and 50% W", "family": "dipole layers between amorphous silica and largely crystalline hafnia", "design": {"dopant": "Dy", "codopant": "W", "share": 50}, "added_cations_1e14_per_cm2": {"Dy": 3.63, "W": 3.63}, "method": "Learned potentials made this structure. NEP89 quenched the two films, and PET-MAD relaxed them, and then, with every mass set to 25 u, melted the middle of the stack at 5000 K, held it at 3200 K for 4.5 ps, cooled it to 1400 K in 9 ps and then to 100 K, and relaxed it. r²SCAN in our DFT code at 500 eV (PAW, Γ point, dipole correction) then relaxed it for up to 12 steps, towards 0.12 eV/Å. Atoms tagged 0 stayed where the potentials put them, and those tagged 2 moved as one body. The undoped stacks' and crystalline oxides' values were calculated beforehand in our DFT code, with the same PAW files. A threshold shift is the vacuum step of a blank, which is the same stack with a layer of HfO₂, less this stack's. The learned potential is poor for open 4f shells, so it melted Y in place of Dy, and only the DFT relaxation tells the two apart. There Dy is trivalent, with its 4f electrons held in the core, so their levels are left out of the gap.", "check_against_measurements": "This method missed its check: for six elements, differences between mean shifts were 0.32 V off, where 0.25 was allowed and predicting no change gives 0.44. That supports a large change's direction, and not its size. The other quantities are unchecked. Measured with Dy alone, in other stacks: about −0.25 V from a 1 nm cap, of which an unknown share reached the interface (Van Elshocht et al., Journal of Vacuum Science and Technology B 27, 209, 2009). No measured shift was compared for W.", "limits": "There is no silicon channel, gate metal or fixed charge, and the layer was put at the interface by hand. The potentials have no explicit long-range electrostatics. PET-MAD's energies favour large dipoles more than r²SCAN's do, so it probably exaggerates differences between layers. The slab's free faces can set its gap. The melt's height is fixed by an assumed volume for each oxide, which the added thickness mostly repeats.", "note": "This is one small glass. Its step scatters from glass to glass by 0.6 to 1.2 V, depending on the layer, so only the mean of many is a prediction. A state's shares are as our DFT code divides it among the atoms, and another division would give other shares.", "caution": "Some of these results are doubtful; see the notes after them.", "zero_of_the_shifts": "The blank only adds HfO₂ to HfO₂, which should shift nothing, yet its vacuum step lies 0.26 ± 0.05 V from that of the stack with no layer, for an unknown cause. So the zero of these shifts is unsure by about that much, and those from the blank were mostly more negative than the measured ones.", "threshold_shift_of_all_cells_V": {"mean": -0.297, "standard_error": 0.073, "cells": 128, "mean_from_the_stack_with_no_layer": -0.032}, "r2SCAN": {"vacuum_step_hafnia_less_silica_eV": -1.52, "slab_gap_eV": 2.623, "highest_filled_state_shares": {"O": 0.94, "Si": 0.0, "Hf": 0.05, "W": 0.0, "Dy": 0.01}, "lowest_empty_state_shares": {"O": 0.39, "Si": 0.0, "Hf": 0.06, "W": 0.54, "Dy": 0.0}, "threshold_shift_V": -0.341, "largest_force_left_eV_per_angstrom": 0.047, "dopants": {"Dy": {"effective_coordination_number": 4.84, "oxygen_bond_angstrom": 2.254, "share_of_its_oxygens_on_Si": 0.2, "share_of_its_oxygens_on_Hf": 0.65}, "W": {"effective_coordination_number": 5.16, "oxygen_bond_angstrom": 1.873, "share_of_its_oxygens_on_Si": 0.05, "share_of_its_oxygens_on_Hf": 0.76}}, "Si_O_Si_bridges": 47, "oxygens_on_one_Si": 3, "O_O_bonds": 0}, "structure_from_the_learned_potentials": {"cell_angstrom": [10.5, 10.5, 30.0], "elements": "O O O O Si O Si O O O O O Si O O Si Si Si O Si Si O O O Si O Si O O Si O O O Si O O O O O Si Si O O Si O O O O O Si Si O O O O O O Si Si O Si O O O Si Si O O Si O O Si O Hf Hf O O O O O O O O O O O O Hf O O Hf Hf O O O Hf Hf O O Hf O Hf Hf O Hf Hf Hf Hf O O Hf O Hf O O O O O O O O O O Hf O O O O Hf Hf Hf Hf O O O O Hf O Hf O O Hf O O O W O O O O W O Dy O O O O Dy O W O O O O O O O W Dy Dy", "tags": "01001111001000010100011011110001001000001110110010001011111100011010110121211222221112211222122211121112112111222212111121112122211212222221211111111111111111111111111111", "positions_angstrom": [[7.958, 3.794, 7.659], [6.247, 8.507, 10.069], [5.118, 6.359, 5.359], [9.864, 5.05, 6.108], [3.003, 9.397, 9.658], [0.916, 3.302, 10.01], [1.343, 3.103, 11.58], [5.04, 1.788, 10.557], [9.252, 0.925, 7.81], [0.346, 1.408, 5.677], [4.934, 4.354, 11.203], [6.62, 9.999, 7.673], [1.799, 3.466, 8.621], [5.679, 4.941, 7.447], [5.818, 0.955, 5.5], [9.919, 8.013, 12.033], [1.825, 1.175, 6.355], [3.838, 7.849, 12.109], [1.164, 7.209, 6.566], [4.845, 2.131, 6.05], [5.746, 4.946, 5.815], [6.712, 3.41, 9.648], [7.051, 2.808, 11.949], [1.703, 10.051, 6.36], [4.071, 3.118, 10.62], [2.887, 6.543, 12.551], [6.937, 7.326, 11.218], [5.689, 4.212, 13.722], [5.318, 7.782, 7.688], [0.31, 5.913, 7.14], [3.46, 8.271, 6.014], [2.918, 2.79, 11.703], [8.858, 8.914, 8.839], [5.643, 9.071, 8.622], [3.441, 8.14, 10.568], [2.117, 8.838, 8.439], [7.311, 4.863, 5.35], [4.976, 3.59, 5.298], [1.847, 2.175, 7.643], [2.095, 8.552, 6.84], [9.16, 7.412, 9.361], [7.374, 9.528, 18.9], [7.552, 0.826, 9.936], [9.296, 1.217, 6.18], [7.869, 6.675, 9.973], [3.336, 3.576, 9.225], [4.357, 10.012, 8.94], [9.771, 6.56, 8.165], [7.007, 5.712, 12.109], [6.4, 3.652, 8.131], [5.002, 7.804, 6.088], [8.697, 2.614, 5.604], [10.301, 7.567, 10.527], [8.28, 0.032, 5.631], [10.026, 0.297, 10.142], [6.397, 0.501, 17.159], [1.07, 4.463, 12.479], [8.807, 0.056, 9.116], [6.664, 2.054, 10.538], [0.212, 6.974, 13.038], [6.719, 10.214, 6.035], [3.318, 1.574, 5.777], [5.481, 2.404, 7.56], [0.242, 9.478, 12.302], [0.645, 0.215, 11.248], [8.514, 4.124, 6.162], [2.104, 10.434, 10.556], [6.064, 8.851, 5.411], [6.231, 4.248, 12.208], [5.458, 7.504, 12.275], [1.253, 4.799, 7.872], [1.493, 5.928, 13.144], [6.277, 2.405, 22.878], [8.514, 9.133, 20.64], [7.742, 2.403, 24.271], [10.062, 9.588, 19.207], [10.006, 4.206, 20.755], [1.024, 5.906, 22.881], [1.025, 9.41, 22.878], [1.027, 2.409, 22.888], [9.0, 9.419, 22.68], [3.788, 7.659, 24.637], [7.601, 0.646, 20.796], [7.449, 5.374, 15.898], [8.803, 2.371, 16.054], [6.594, 4.151, 24.7], [3.752, 9.42, 22.681], [7.587, 3.648, 17.257], [1.973, 9.568, 18.69], [3.787, 4.157, 24.648], [5.164, 7.654, 23.171], [7.747, 5.902, 24.27], [7.333, 5.198, 18.573], [1.35, 7.658, 24.69], [9.003, 2.406, 22.688], [5.158, 0.656, 23.17], [5.401, 5.744, 17.796], [1.399, 5.844, 19.544], [3.39, 7.243, 17.877], [10.408, 0.659, 23.173], [7.407, 2.383, 18.85], [3.494, 9.309, 17.195], [3.664, 9.293, 20.565], [6.6, 7.654, 24.696], [3.187, 6.019, 20.65], [6.171, 0.771, 19.263], [7.747, 9.407, 24.267], [3.345, 2.196, 20.506], [9.304, 6.946, 19.061], [4.842, 0.645, 21.022], [2.497, 5.906, 24.267], [6.274, 9.405, 22.881], [2.495, 2.407, 24.275], [9.034, 4.158, 24.644], [1.939, 2.246, 18.822], [1.343, 0.656, 24.699], [2.222, 7.882, 20.681], [5.537, 3.801, 17.045], [2.179, 0.533, 20.66], [7.404, 4.088, 21.04], [9.034, 0.655, 24.645], [10.159, 7.84, 21.116], [2.647, 4.012, 20.798], [8.301, 5.822, 20.547], [6.591, 0.656, 24.696], [0.787, 6.941, 17.18], [3.785, 0.659, 24.644], [1.346, 4.16, 24.702], [10.412, 7.659, 23.168], [8.519, 2.505, 20.629], [0.715, 7.751, 19.316], [10.411, 4.155, 23.176], [7.441, 7.532, 20.975], [9.001, 5.908, 22.684], [9.039, 7.66, 24.637], [3.754, 5.904, 22.684], [2.496, 9.41, 24.265], [3.752, 2.411, 22.689], [5.159, 4.152, 23.175], [10.061, 2.139, 19.199], [6.276, 5.902, 22.885], [0.659, 4.039, 19.032], [4.675, 7.662, 21.074], [3.142, 0.505, 16.143], [8.262, 8.057, 12.132], [10.451, 1.63, 16.006], [2.45, 8.308, 15.71], [2.419, 4.708, 17.306], [4.547, 2.101, 18.926], [8.228, 8.746, 16.175], [2.431, 6.349, 16.462], [1.755, 5.786, 14.767], [3.52, 2.614, 17.053], [10.252, 0.675, 21.058], [1.301, 2.756, 15.917], [0.155, 0.51, 14.659], [4.311, 6.052, 15.886], [6.002, 6.114, 14.397], [4.703, 9.69, 18.825], [0.667, 0.599, 19.437], [3.46, 9.106, 13.017], [4.602, 5.362, 19.501], [0.7, 1.652, 12.063], [9.71, 4.413, 17.722], [5.243, 8.892, 16.11], [6.552, 7.412, 17.721], [0.305, 0.611, 17.415], [6.777, 9.18, 17.101], [2.139, 9.941, 14.368], [8.89, 6.551, 17.049]]}, "structure_after_r2SCAN": {"cell_angstrom": [10.5, 10.5, 30.0], "elements": "O O O O Si O Si O O O O O Si O O Si Si Si O Si Si O O O Si O Si O O Si O O O Si O O O O O Si Si O O Si O O O O O Si Si O O O O O O Si Si O Si O O O Si Si O O Si O O Si O Hf Hf O O O O O O O O O O O O Hf O O Hf Hf O O O Hf Hf O O Hf O Hf Hf O Hf Hf Hf Hf O O Hf O Hf O O O O O O O O O O Hf O O O O Hf Hf Hf Hf O O O O Hf O Hf O O Hf O O O W O O O O W O Dy O O O O Dy O W O O O O O O O W Dy Dy", "tags": "01001111001000010100011011110001001000001110110010001011111100011010110121211222221112211222122211121112112111222212111121112122211212222221211111111111111111111111111111", "positions_angstrom": [[7.958, 3.794, 7.659], [6.25, 8.52, 10.063], [5.118, 6.359, 5.359], [9.864, 5.05, 6.108], [3.009, 9.391, 9.647], [0.905, 3.27, 9.988], [1.338, 3.088, 11.552], [5.036, 1.781, 10.547], [9.252, 0.925, 7.81], [0.346, 1.408, 5.677], [4.925, 4.356, 11.157], [6.62, 9.999, 7.673], [1.799, 3.466, 8.621], [5.679, 4.941, 7.447], [5.818, 0.955, 5.5], [9.9, 8.017, 11.997], [1.825, 1.175, 6.355], [3.81, 7.841, 12.067], [1.164, 7.209, 6.566], [4.845, 2.131, 6.05], [5.746, 4.946, 5.815], [6.722, 3.404, 9.644], [7.02, 2.817, 11.952], [1.703, 10.051, 6.36], [4.067, 3.109, 10.602], [2.865, 6.527, 12.497], [6.927, 7.328, 11.191], [5.606, 4.26, 13.672], [5.318, 7.782, 7.688], [0.31, 5.913, 7.14], [3.46, 8.271, 6.014], [2.914, 2.787, 11.685], [8.858, 8.914, 8.839], [5.643, 9.071, 8.622], [3.439, 8.11, 10.52], [2.117, 8.838, 8.439], [7.311, 4.863, 5.35], [4.976, 3.59, 5.298], [1.847, 2.175, 7.643], [2.095, 8.552, 6.84], [9.145, 7.408, 9.347], [7.204, 9.635, 18.705], [7.544, 0.822, 9.941], [9.296, 1.217, 6.18], [7.848, 6.672, 9.942], [3.331, 3.574, 9.215], [4.357, 10.012, 8.94], [9.771, 6.56, 8.165], [6.98, 5.721, 12.066], [6.4, 3.652, 8.131], [5.002, 7.804, 6.088], [8.697, 2.614, 5.604], [10.291, 7.563, 10.5], [8.28, 0.032, 5.631], [10.017, 0.302, 10.127], [6.262, 0.628, 16.964], [1.051, 4.458, 12.42], [8.792, 0.056, 9.109], [6.658, 2.054, 10.54], [0.181, 6.961, 12.977], [6.719, 10.214, 6.035], [3.318, 1.574, 5.777], [5.481, 2.404, 7.56], [0.24, 9.47, 12.266], [0.643, 0.208, 11.215], [8.514, 4.124, 6.162], [2.103, 10.427, 10.536], [6.064, 8.851, 5.411], [6.206, 4.261, 12.182], [5.432, 7.506, 12.24], [1.253, 4.799, 7.872], [1.46, 5.922, 13.069], [6.089, 2.543, 22.683], [8.351, 9.283, 20.438], [7.554, 2.541, 24.076], [9.914, 9.713, 19.004], [9.814, 4.353, 20.551], [0.836, 6.044, 22.686], [0.837, 9.548, 22.683], [0.839, 2.546, 22.692], [8.812, 9.556, 22.485], [3.6, 7.797, 24.442], [7.422, 0.79, 20.601], [7.392, 5.45, 15.69], [8.677, 2.496, 15.846], [6.406, 4.289, 24.505], [3.564, 9.558, 22.486], [7.47, 3.771, 17.04], [1.834, 9.684, 18.523], [3.599, 4.295, 24.452], [4.976, 7.792, 22.976], [7.559, 6.04, 24.074], [7.215, 5.326, 18.369], [1.162, 7.796, 24.495], [8.815, 2.544, 22.493], [4.97, 0.794, 22.975], [5.283, 5.853, 17.684], [1.224, 5.968, 19.407], [3.241, 7.348, 17.777], [10.22, 0.796, 22.978], [7.267, 2.512, 18.646], [3.337, 9.421, 17.042], [3.492, 9.424, 20.375], [6.412, 7.791, 24.501], [3.026, 6.155, 20.456], [6.023, 0.902, 19.068], [7.559, 9.545, 24.072], [3.198, 2.335, 20.296], [9.164, 7.045, 18.893], [4.665, 0.781, 20.828], [2.309, 6.044, 24.072], [6.086, 9.543, 22.686], [2.307, 2.545, 24.08], [8.846, 4.295, 24.449], [1.807, 2.38, 18.626], [1.155, 0.793, 24.504], [2.054, 8.018, 20.517], [5.402, 3.956, 16.875], [2.0, 0.682, 20.474], [7.215, 4.228, 20.845], [8.846, 0.793, 24.45], [9.983, 7.985, 20.926], [2.518, 4.147, 20.615], [8.145, 5.96, 20.368], [6.403, 0.794, 24.501], [0.641, 7.05, 17.029], [3.597, 0.796, 24.448], [1.158, 4.297, 24.507], [10.224, 7.796, 22.973], [8.343, 2.664, 20.43], [0.561, 7.871, 19.15], [10.223, 4.293, 22.981], [7.29, 7.682, 20.781], [8.813, 6.046, 22.489], [8.851, 7.797, 24.442], [3.566, 6.041, 22.489], [2.308, 9.548, 24.07], [3.564, 2.548, 22.494], [4.971, 4.29, 22.98], [9.936, 2.289, 19.044], [6.088, 6.039, 22.69], [0.516, 4.173, 18.817], [4.509, 7.809, 20.872], [2.992, 0.599, 15.98], [8.248, 8.067, 12.094], [10.32, 1.74, 15.815], [2.295, 8.389, 15.571], [2.252, 4.81, 17.217], [4.406, 2.227, 18.722], [8.081, 8.9, 15.95], [2.29, 6.447, 16.352], [1.676, 5.787, 14.687], [3.372, 2.732, 16.863], [10.057, 0.769, 20.864], [1.171, 2.865, 15.719], [0.024, 0.576, 14.509], [4.166, 6.175, 15.785], [5.879, 6.189, 14.309], [4.553, 9.82, 18.64], [0.505, 0.727, 19.262], [3.409, 9.097, 12.956], [4.499, 5.47, 19.384], [0.712, 1.633, 12.042], [9.566, 4.536, 17.529], [5.084, 9.018, 15.937], [6.45, 7.514, 17.471], [0.158, 0.749, 17.251], [6.632, 9.312, 16.89], [2.03, 10.012, 14.218], [8.721, 6.696, 16.878]]}, "notes_on_the_results": {"known_limit": "Where our DFT code holds a lanthanide's 4f shell in the core, it uses pslibrary's PAW files with an added f projector. That projector was set by agreement with VASP, so a repeat in VASP isn't wholly independent. "}, "run_times": ["melt and quench of 2 cells with the learned potential PET-MAD, 64 runs (170 atoms): 2,054 to 5,430 s each on 4 vCPUs (AMD EPYC, Intel Xeon).", "r²SCAN relaxation in our DFT code, 128 runs (170 atoms): 115 to 960 s each on 16 vCPUs (AMD EPYC, Intel Xeon).", "HSE06 single point in our DFT code, 4 runs (170 atoms): 704 to 1,156 s each on 16 vCPUs (AMD EPYC, Intel Xeon)."]}